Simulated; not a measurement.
{"formula": "BaGaB4O8(OH)·H2O", "space_group": "P-1", "property": "large polarons", "method": {"name": "r²SCAN, by Fröhlich's model and Feynman's solution of it, from the band masses, the Born charges and the vibrations at Γ", "program": "dft", "known_error": "In our tests on six simple semiconductors and halides, the electrons' coupling lay within 20% of the value that follows from measurements in five (listed by Devreese, arXiv:cond-mat/0004497) and was half of it in CuCl (whose measured phonon we took from memory), and holes, edges of d or f bands and compounds of Pb, Bi or Po weren't tested."}, "notes": ["Masses are in electron masses, at the polar phonons' energy from each band edge, and α is the Fröhlich coupling. The model leaves out short-range forces, which can trap a carrier whatever its α.", "The remaining notes are on the crystal's structure and ground state.", "The gap in r²SCAN is typically 20 to 30% too narrow, by our tests."], "caution": "Some of these results are doubtful; see the notes after them.", "structure": {"cell": {"a": 7.092, "b": 7.143, "c": 9.865, "alpha": 106.91, "beta": 91.11, "gamma": 119.21}, "sites": [["Ba", "2i", 0.0793, 0.2934, 0.2065], ["Ga", "2i", 0.3918, 0.9098, 0.1184], ["H", "2i", 0.1416, 0.3301, 0.5282], ["H", "2i", 0.152, 0.1066, 0.4706], ["H", "2i", 0.3786, 0.8253, 0.4042], ["B", "2i", 0.0632, 0.2513, 0.8556], ["B", "2i", 0.2993, 0.6002, 0.7941], ["B", "2i", 0.3741, 0.7619, 0.5902], ["B", "2i", 0.4421, 0.3664, 0.8454], ["O", "2i", 0.0893, 0.4311, 0.8208], ["O", "2i", 0.086, 0.1856, 0.446], ["O", "2i", 0.118, 0.8904, 0.1025], ["O", "2i", 0.2333, 0.2043, 0.856], ["O", "2i", 0.2471, 0.5945, 0.6471], ["O", "2i", 0.3164, 0.6969, 0.4422], ["O", "2i", 0.3664, 0.8247, 0.8987], ["O", "2i", 0.379, 0.6433, 0.1197], ["O", "2i", 0.4613, 0.028, 0.3281], ["O", "2i", 0.47, 0.5428, 0.8034]], "relaxed_in": "r²SCAN", "starting_structure": "a measured one from the Crystallography Open Database"}, "values": {"electron_frohlich_coupling": null, "electron_polaron_binding_meV": null, "electron_polaron_mass_m_e": null, "hole_frohlich_coupling": null, "hole_polaron_binding_meV": null, "hole_polaron_mass_m_e": null, "mean_longitudinal_polar_phonon_meV": null}, "ground_state": {"method": "r²SCAN", "program": "dft", "energy_above_hull_meV_per_atom": 1, "magnetic_order": "none"}, "notes_on_the_results": {"notes": ["A vibration at Γ is imaginary, at 264i cm⁻¹, so the crystal would distort. That vibration's kinetic energy is 84% H and 15% O.", "ε∞ is 2.62. What follows is for the undistorted crystal, and leaves out any vibration that stays imaginary with the long wave's own field. By the others, 1/ε∞ − 1/ε₀, as a mean over directions, is 0.232. The longitudinal polar modes that screen most lie between 15 and 184 meV. One mean stands for them only roughly. Of all this, only ε∞ counts as a value.", "Electrons, at Γ: the conductivity mass is 0.55, and α uses ⟨√m⟩² = 0.55. Summed over the polar modes, α is 3.08, and with a mean phonon of 54 meV the length √(ħ/2mω) is 11.3 Å. The polaron is bound by 175 meV, and its mass is 1.1. None of these numbers for the electrons counts as a value, since the crystal would distort.", "Holes, at Γ: the conductivity mass is 6.5, and α uses ⟨√m⟩² = 8.2. Summed over the polar modes, α is 11.84, and with a mean phonon of 54 meV the length √(ħ/2mω) is 2.9 Å. The polaron is bound by 962 meV, and its mass is 4200. With the band's anisotropy, the coupling is taken to add to the polaron's mass as α = 14.33 would in a round band. By direction and band, the masses run from about 3.0 to 20 or more, so one mass stands for them only roughly. The polaron's binding and mass are unsure, since so strongly coupled a carrier may well trap itself and hop, which a large polaron's model doesn't describe. None of these numbers for the holes counts as a value, since the crystal would distort."]}, "run_times": {"this_property": ["r²SCAN DFPT Γ-point phonons, permittivity and Born charges with their ground state (38 atoms, 32 k-points, further k-points of its own for the field's response): 2.4 min on 16 vCPUs (Intel Xeon).", "r²SCAN single point with band energies (38 atoms, 32 k-points, bands at 189 k-points): 17 s on 16 vCPUs (AMD EPYC).", "Together these used 42 vCPU-minutes."]}}